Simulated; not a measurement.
{"material": "amorphous B₅₃Si₄₇ oxide", "family": "silicate glasses and oxynitrides", "design": {"base": "Si", "second": "B", "second_percent": 53, "third": null, "third_percent": 0, "fourth": null, "fourth_percent": 0, "nitrogen": 0}, "nominal_atomic_percent": {"B": 19.38, "O": 63.44, "Si": 17.18}, "method": "One cell of this glass, which learned potentials quenched from the melt and DFT then relaxed. One cell's values scatter about the glass's. Springs kept the hot anions from pairing. So fast a quench leaves more disorder than a real glass has, and the composition may really crystallise or unmix. VASP then calculated the cells in r²SCAN+rVV10 at one k-point, without spin. A cell counts as relaxed if no force is over 0.15 eV/Å. A learned potential proposes how the ions follow a strain or a field, and directions in which it slides are pinned. That can leave one cell's modulus a fifth too high. The moduli are Voigt's averages, an upper bound. Neighbours are counted within 1.32 times the cation's usual distance to its three nearest anions, and their means are over the cations. The mean bond length averages each kind of bond's median. The formation energy is from the elements' crystals and molecules, whose runs had their own cutoff and k-meshes, with no correction. The electrons' responses are plain r²SCAN's. The spectrum is of independent electrons on a finer mesh, with the empty bands raised by HSE06's shift. Tauc's line is fitted where α is 30,000 to 200,000 per cm, and no gap is given where it ends well below the cells' lowest transitions. The index is at 633 nm, from ε∞ in a finite field, with that spectrum's dispersion.", "check_against_measurements": {"summary": "Against measurements on dense films and bulk glasses of oxides and oxynitrides, this method's mean error, and its root-mean-square error in a change, were: density 1% low and 5% (45 cases); Young's modulus 18% low and 21% (29 cases); index 1% high and 3% (34 cases); dielectric constant κ 3% low and 37% (76 cases); Tauc gap 13% low and 23% (31 cases, and 1 with no value). Over amorphous materials of all sorts, they were 1% high and 2% for 50 bond lengths, and 1% high and 13% for 53 coordination numbers. No formation energy or thermal conductivity was compared.", "properties": {"density": {"bar": "met", "least_change_taken_as_resolved": "12%"}, "Young's modulus": {"bar": "missed, with an error in a change of 21% (23% among films), against a bar of 11% and 64% for predicting no change", "least_change_taken_as_resolved": "26%"}, "refractive index": {"bar": "missed, with an error in a change of 4.1% among films, against a bar of 3.5% and 19% for predicting no change", "least_change_taken_as_resolved": "7%"}, "dielectric constant κ": {"bar": "missed, with an error in a change of 37% (45% among films), against a bar of 15% and 90% for predicting no change", "least_change_taken_as_resolved": "57%"}, "Tauc gap": {"bar": "missed, with an error in a change of 23%, against a bar of 9% and 39% for predicting no change", "least_change_taken_as_resolved": "26%"}, "mean bond length": {"bar": "missed, with an error in a change of 2.7% among films, against a bar of 2% and 22% for predicting no change", "least_change_taken_as_resolved": "4%"}, "mean coordination number": {"bar": "missed, with an error in a change of 13% (15% among films), against a bar of 10% and 69% for predicting no change", "least_change_taken_as_resolved": "17%"}}}, "atoms_in_the_cell": {"B": 18, "O": 61, "Si": 17}, "density_g_per_cm3": 2.177, "youngs_modulus_gpa": 45.789, "mean_coordination": 3.486, "mean_bond_length_angstrom": 1.509, "formation_energy_ev_per_atom": -2.744, "bulk_modulus_gpa": 36.125, "shear_modulus_gpa": 17.765, "failures": [], "structure_from_the_learned_potential": {"cubic_cell_side_angstrom": 10.787, "positions_angstrom": {"B": [[5.21, 3.191, 1.789], [2.758, 6.046, 1.185], [1.429, 1.883, 0.7], [8.694, 7.401, 0.298], [6.47, 3.477, 5.35], [9.186, 6.466, 6.855], [5.889, 10.209, 4.263], [8.145, 9.351, 3.64], [0.831, 8.971, 4.343], [6.425, 4.853, 8.894], [2.997, 5.079, 4.997], [10.764, 8.963, 9.047], [5.251, 8.134, 5.192], [9.757, 4.983, 2.676], [0.406, 5.144, 0.665], [2.164, 2.955, 5.693], [4.936, 0.89, 2.582], [6.774, 8.531, 0.951]], "O": [[9.024, 10.043, 6.03], [1.49, 5.57, 1.365], [7.376, 2.776, 4.602], [2.032, 8.686, 3.764], [9.601, 8.424, 0.533], [0.374, 5.218, 10.077], [4.49, 7.792, 4.104], [5.449, 4.547, 2.049], [9.625, 9.537, 8.562], [9.493, 2.707, 7.837], [3.266, 9.405, 10.741], [5.108, 0.708, 7.45], [9.591, 6.3, 2.982], [5.432, 8.536, 0.891], [5.691, 9.406, 5.337], [7.404, 3.954, 8.628], [6.457, 4.845, 5.362], [3.903, 2.888, 8.423], [3.621, 5.501, 0.269], [3.018, 1.991, 6.196], [4.956, 3.076, 0.433], [9.801, 5.675, 7.787], [7.345, 1.353, 8.75], [10.084, 4.74, 1.364], [0.552, 10.264, 4.661], [5.639, 7.246, 6.13], [9.229, 9.681, 2.84], [5.554, 2.85, 6.163], [7.1, 9.724, 7.834], [7.48, 7.365, 0.941], [0.899, 9.781, 9.579], [5.543, 10.428, 9.79], [8.917, 6.493, 10.122], [4.892, 0.165, 3.746], [9.625, 0.322, 0.6], [0.263, 7.629, 8.964], [8.103, 8.113, 4.21], [1.648, 0.534, 0.768], [2.319, 2.705, 0.037], [6.127, 5.235, 10.175], [7.133, 10.261, 3.679], [5.718, 5.427, 7.894], [8.583, 2.072, 2.26], [0.879, 3.138, 6.133], [9.221, 6.08, 5.559], [0.277, 2.385, 1.225], [2.461, 6.113, 4.304], [9.541, 4.009, 3.606], [3.187, 7.055, 1.987], [0.148, 0.791, 6.864], [9.625, 1.487, 4.64], [8.555, 7.637, 7.188], [7.423, 9.743, 0.944], [2.852, 0.682, 9.236], [8.898, 2.643, 10.44], [3.894, 5.274, 6.016], [4.717, 0.322, 1.376], [5.151, 2.231, 2.731], [2.584, 3.814, 4.714], [10.745, 7.969, 4.655], [1.195, 2.581, 8.611]], "Si": [[8.777, 2.589, 3.801], [8.559, 9.24, 7.378], [9.022, 9.786, 1.234], [10.211, 0.256, 5.523], [0.208, 2.322, 7.38], [5.429, 5.666, 6.335], [2.641, 2.287, 9.271], [9.406, 7.127, 4.348], [2.147, 10.451, 10.274], [8.295, 2.646, 8.935], [3.023, 7.426, 3.546], [5.035, 4.748, 0.437], [4.765, 9.901, 0.306], [9.529, 1.91, 0.946], [4.416, 2.11, 7.033], [6.266, 0.177, 8.458], [10.253, 6.248, 9.23]]}}, "structure_relaxed_by_dft": {"cubic_cell_side_angstrom": 10.792, "positions_angstrom": {"B": [[5.177, 3.24, 1.788], [2.743, 6.064, 1.136], [1.427, 1.885, 0.725], [8.701, 7.385, 0.303], [6.475, 3.435, 5.356], [9.164, 6.472, 6.85], [5.949, 10.249, 4.281], [8.193, 9.391, 3.634], [0.839, 8.961, 4.337], [6.426, 4.881, 8.885], [2.993, 5.069, 4.971], [10.772, 8.947, 9.08], [5.27, 8.142, 5.14], [9.764, 4.97, 2.676], [0.39, 5.136, 0.644], [2.148, 2.963, 5.696], [4.951, 0.938, 2.613], [6.791, 8.522, 0.981]], "O": [[9.043, 10.044, 6.04], [1.469, 5.607, 1.324], [7.386, 2.74, 4.606], [2.022, 8.674, 3.721], [9.614, 8.409, 0.535], [0.348, 5.178, 10.055], [4.507, 7.861, 4.035], [5.372, 4.613, 2.034], [9.649, 9.544, 8.572], [9.48, 2.682, 7.854], [3.282, 9.421, 0.016], [5.076, 0.677, 7.479], [9.607, 6.291, 2.98], [5.448, 8.556, 0.948], [5.749, 9.4, 5.322], [7.41, 3.982, 8.637], [6.433, 4.806, 5.348], [3.893, 2.867, 8.435], [3.589, 5.502, 0.21], [3.022, 2.008, 6.187], [4.982, 3.103, 0.414], [9.774, 5.665, 7.776], [7.3, 1.383, 8.76], [10.089, 4.728, 1.363], [0.569, 10.252, 4.681], [5.616, 7.215, 6.059], [9.283, 9.714, 2.832], [5.578, 2.8, 6.188], [7.117, 9.752, 7.855], [7.486, 7.349, 0.947], [0.894, 9.736, 9.672], [5.559, 10.426, 9.831], [8.92, 6.486, 10.12], [4.958, 0.225, 3.785], [9.63, 0.322, 0.561], [0.253, 7.609, 8.958], [8.132, 8.138, 4.17], [1.653, 0.537, 0.815], [2.328, 2.706, 0.062], [6.117, 5.277, 10.163], [7.197, 10.318, 3.7], [5.714, 5.429, 7.871], [8.583, 2.051, 2.26], [0.875, 3.149, 6.175], [9.187, 6.095, 5.55], [0.258, 2.384, 1.216], [2.523, 6.123, 4.263], [9.543, 3.992, 3.604], [3.196, 7.068, 1.934], [0.164, 0.789, 6.875], [9.653, 1.481, 4.644], [8.549, 7.649, 7.198], [7.454, 9.729, 0.967], [2.826, 0.664, 9.272], [8.871, 2.651, 10.451], [3.877, 5.217, 6.014], [4.749, 0.348, 1.413], [5.111, 2.295, 2.745], [2.524, 3.82, 4.691], [10.756, 7.959, 4.666], [1.179, 2.559, 8.65]], "Si": [[8.786, 2.568, 3.802], [8.57, 9.251, 7.395], [9.061, 9.789, 1.225], [10.234, 0.251, 5.533], [0.2, 2.316, 7.41], [5.408, 5.645, 6.312], [2.634, 2.275, 9.299], [9.416, 7.13, 4.336], [2.141, 10.44, 10.331], [8.274, 2.657, 8.944], [3.048, 7.443, 3.493], [5.016, 4.781, 0.406], [4.782, 9.919, 0.354], [9.518, 1.906, 0.936], [4.411, 2.091, 7.044], [6.251, 0.175, 8.484], [10.246, 6.228, 9.216]]}}, "run_times": ["melt and quench on the learned potential PET-MAD-S 1.6 (with VASP's single points, to correct its pressure), 4 runs (101 to 104 atoms): 3,390 to 3,725 s each on 4 vCPUs (Intel Xeon).", "r²SCAN+rVV10 relaxation in VASP, 6 runs (96 to 104 atoms): 247 to 1,153 s each on 16 vCPUs (AMD EPYC, Intel Xeon).", "r²SCAN response to a field in VASP, 4 runs (101 to 104 atoms): 919 to 1,781 s each on 16 vCPUs (AMD EPYC).", "r²SCAN response to a field in VASP (again, by damped steps, as the Born charges had missed their sum rule), 3 runs (101 to 104 atoms): 1,245 to 2,632 s each on 16 vCPUs (AMD EPYC, Intel Xeon).", "r²SCAN+rVV10 force constants in VASP, 4 runs (101 to 104 atoms): 441 to 637 s each on 16 vCPUs (AMD EPYC, Intel Xeon).", "r²SCAN+rVV10 elastic constants in VASP, 6 runs (96 to 104 atoms): 636 to 1,100 s each on 16 vCPUs (AMD EPYC, Intel Xeon).", "HSE06 levels in VASP, 4 runs (101 to 104 atoms): 143 to 245 s each on 16 vCPUs (AMD EPYC).", "r²SCAN optical spectrum in VASP, 4 runs (101 to 104 atoms): 465 to 765 s each on 16 vCPUs (AMD EPYC, Intel Xeon).", "melt and quench on the learned potential PET-MAD-S 1.6, 2 runs (96 to 104 atoms): 4,275 to 4,568 s each on 4 vCPUs (AMD EPYC)."]}